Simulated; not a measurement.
{"formula": "RbLuS2", "space_group": "R-3m", "property": "electric field gradients and quadrupole couplings", "method": {"name": "r²SCAN+rVV10", "program": "dft", "known_error": "In our tests on 74 crystals, 83 quadrupole couplings of various elements lay typically 10% from the measured ones, and within 25% four times in five, though small ones can be far off."}, "notes": ["The gradients are for atoms at rest. Vzz is the tensor's principal value of largest size. A coupling is the size of eQVzz/h, for the isotope's tabulated quadrupole moment Q (Stone, IAEA, INDC(NDS)-0833, 2021).", "Spin–orbit coupling is left out, which can move the gradients at and beside Lu. In our tests it moved some heavy elements' by next to nothing, and Bi's in Bi₂Se₃ by over half.", "The remaining notes are on the crystal's structure and ground state.", "The gap in r²SCAN+rVV10 is typically 20 to 30% too narrow, by our tests."], "values": {"sites": {"Rb": {"Vzz_1e21_V_per_m2": -7.9, "asymmetry": 0.0, "Vzz_axis": "along c", "isotope": "87Rb", "quadrupole_coupling_size_MHz": 25.5, "highest_NQR_line_MHz": 12.7}, "Lu": {"Vzz_1e21_V_per_m2": 4.15, "asymmetry": 0.0, "isotope": "175Lu", "quadrupole_coupling_size_MHz": 350, "highest_NQR_line_MHz": 75.1}, "S": {"Vzz_1e21_V_per_m2": -0.33, "asymmetry": 0.0, "isotope": "33S", "quadrupole_coupling_size_MHz": 0.562, "highest_NQR_line_MHz": 0.281}}}, "structure": {"cell": {"a": 3.951, "c": 22.792}, "sites": [["Rb", "3a", 0, 0, 0], ["Lu", "3b", 0, 0, 0.5], ["S", "6c", 0, 0, 0.2302]], "relaxed_in": "r²SCAN+rVV10", "starting_structure": "a measured one from the Crystallography Open Database"}, "ground_state": {"method": "r²SCAN+rVV10", "program": "dft", "energy_above_hull_meV_per_atom": 0, "magnetic_order": "none"}, "run_times": {"this_property": ["r²SCAN+rVV10 single point with electric field gradients (4 atoms, 400 k-points): 7 s on 4 vCPUs (AMD EPYC)."]}}